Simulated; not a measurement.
{"film": "Rh", "face": "Rh(111)", "precursor": "Rh(CH2CHCH2)3", "co_reactants": ["CH3CH(CH3)OH"], "about": "A calculated cycle of thermal atomic layer deposition (ALD), in growth on one face of the film itself, so it says nothing of nucleation on another material. Its values are calculated, and use a measurement only where they say so. The precursor and the process may never have been tried, and volatility wasn't calculated. * marks an adsorbed species, (g) a gas and (s) a solid. Formulas show which atoms are joined, and no multiple bonds.", "caveat": "In rev-vdW-DF2's tests of this slab with Cl, CO and an adatom, a finer k-mesh than the energies' moved an energy of adsorption by up to 0.01 eV (0.6%), a wider cell (where the site was the same) by 0.04 eV (2.1%), and more held layers by 0.06 eV (3.0%), where the percentages are of those energies' mean size. The clean slab has no moment in rev-vdW-DF2, but r²SCAN+rVV10 has a magnetic state that is 3 meV an atom lower, which isn't used.", "series": ["Thermal ALD on Rh(111) with CH3CH(CH3)OH, in which the metal's precursor changes", "Thermal ALD on Rh(111) from Rh(CH2CHCH2)3, in which the co-reactant changes", "Thermal ALD from Rh(CH2CHCH2)3 and CH3CH(CH3)OH, in which the film or its face changes"], "conditions": "Rh(CH2CHCH2)3 at 10 Pa for 2 s, then CH3CH(CH3)OH at 100 Pa for 10 s, each followed by 5 s in vacuum.", "method": {"slab": "The slab was cut from the crystal at rev-vdW-DF2's lattice (a = 3.811 Å), and is 6.6 Å thick, with its lowest 50% of atoms held.", "dft": "Plane-wave PAW DFT in our DFT code. Each adsorbed fragment and each step was calculated alone on a slab about 11 to 14 Å wide. Learned potentials proposed poses and paths, and rev-vdW-DF2 gave the structures and the adsorbates' harmonic vibrations. r²SCAN+rVV10, optB88-vdW and RPBE are single points on those. optB88-vdW is close kin to rev-vdW-DF2, so their agreement shows little. RPBE has no dispersion, and can leave a molecule unbound on those structures, which acts as a false barrier to its landing, so its kinetics means little for bulky precursors.", "network": "The steps were listed by rule: the loss of each ligand, the scissions of small fragments, chosen transfers of H and of ligands, and the ways to volatile products. A step outside that list may be faster. A metal complex or silane that any of our cycles doses is taken only in the pose in which it lands, even where a step makes it on the face. Some have a form that is lower by 0.2 to about 2 eV, so such a step can be far too slow. A larger ligand breaks down only by the one or two routes that a rough search with the learned potential PET-MAD found easiest, and takes H in one order. That choice matters: for one Ru precursor, adding other cycles' carbon fragments cut the growth 7 to 600 times, and the precursor's own deposition thousands of times.", "rates": "Harmonic transition-state theory, on the adsorbates' own modes less a saddle's lowest, with those under 50 cm⁻¹ raised to that, and ideal gases with their full entropy. There's no tunnelling, and equivalent paths count once. Diffusion and a molecule's landing in its adsorbed state are assumed to have no barrier. An atom joins or leaves a solid, with no barrier, as a bare adatom. On a flat face a lone one usually lies well above the solid, so the last ligand may leave more easily at a real step or island. A metal atom can also do so with one of the face's O, as at a kink, and in a further run with one halogen. Either can give etching, which may or may not be real. Where DFT's layers of a compound film's own elements, or of Al or Zn, gather into islands, atoms also pass straight between those and the solids, which can speed etching as well as growth, though a step's values are a lone adatom's. Other atoms first have to leave theirs.", "simulation": "Our own mean-field rate equations, with 15 sites a nm² and nothing fitted to measurements, ran from the clean face for up to 100 cycles. Residues can go on building up for thousands, so even a growth that isn't marked as still changing may later fall, or stop. By-products never return, one with a metal, Si or B but no C or H leaves no faster than its vapour pressure in that functional allows (where it isn't also a reactant, and the calculated solids and 100 Pa of O2 can make it up; RPBE's is often many powers of ten above the others', and can give false etching), and the face keeps its structure. In a cycle, residues stay on top and block the face, and a solid that their chemical potentials favour is only noted. The precursor was also run by itself, on the steps that all its cycles on this face share, and once more with its metal's carbides, nitrides, oxides and phosphides free to grow and one atomic layer of the film within reach. Any carbon of its own can also become graphite, with no barrier, in a third such run, and in no other. In those three its own O, and its N except on a nitride, are crowded as its other fragments are. No other solid has a surface of its own, so the model can miss the growth of an oxide that ends a real window. The cycles ended sooner only where they repeated exactly, or were very slow to integrate. Any others are marked as still changing if their deposit varied by over 5% plus 0.005 atoms a nm² in the last 30, unless they swing. A swing's mean can depend on the time steps. Bare foreign adatoms that are under 1e-20 a site name no solid, unless the face also holds islands of them, or bare carbon chains.", "crowding": "A fragment's binding weakens as in DFT's layers of it, or of one with the same two or more atoms other than H, and steeply beyond the densest, which a small cell can make too sharp for a large ligand. Any other, and NH3, is raised by the layer's spreading pressure times its van der Waals footprint, and if it's volatile by at most its binding. Any attraction in DFT's layers is left out, unless single atoms gather into islands. A gas with a calculated vapour pressure counts as volatile above 1e-4 Pa, a sharp switch that can itself start or stop the growth. Only this cycle's own layers lend their curves, so another cycle on this face may crowd the same fragment differently. A molecule that may lie on top of the layer takes almost no room, so one that evaporates slowly can pile up past a layer. A metal complex's saddle is raised as its reactants are, and any other by the mean of its two sides. There are no hydrogen bonds between unlike species, so NH3 and H2O are hindered too much. In 5678 of our rev-vdW-DF2 calculations of a fragment or a saddle in a layer of another, made after this rule was chosen, the mean rise was 0.52 eV, and 0.80 eV by this rule, whose mean error was 0.50 eV (77% of the rises' mean size). 40% of those layers were of O, CO, Cl or F, and 75% on pure metals. A full layer can jam, since a step's products need their whole size in it, which can give a false lack of growth. Growth can be very sensitive to those sizes: making one residue 7% smaller cut one cycle's a hundredfold, and giving fragments that differ only in H their own sizes, in place of one, moved some onsets by over 200 K, in several functionals alike. The model also assumes that H crowds only H, that bare metal atoms crowd only each other, that a co-reactant's own O, N, halogen, Si, B, Al or Zn species crowd only each other (but for O beside a halide or oxide precursor), and that all the rest crowd each other. In DFT's layers those groups do crowd each other. The assumption stands in for a real layer's defects and for reactions on top of it, so the groups' amounts can add up to more than a real face holds. One further run has a single group. Where a layer was calculated in two cells, and its lone fragment binds more strongly in the wider one than in the narrower, that gain is left out, as is any smaller repulsion."}, "checks_against_measurements": ["This model missed our pass mark against published processes (70% of each outcome right, and temperatures within 50 K, better than guessing their median and 75% in order). So did an earlier version, whose cases guided its changes. It ran at its own doses, on flat faces, and is fitted to no case, but wasn't built blind to any. Growth counted, self-limited or not, at any temperature that the paper tried, unless one foreign solid stayed favoured. The figures are rev-vdW-DF2's. Its new cases are too few for a pass. Of 6 processes that grew the metal, it grew it in 3, but all of those are just old cases with one more dose. In 6 that grew an oxide or a nitride, it grew no metal, but nothing else either. For 7 precursors, its temperatures of decomposition were a mean 219 K from the published ones (42% of the absolute temperature; +162 K with its sign), or 120 K (23%; +40 K) if their carbon can become graphite, against 85 K for guessing their median. Many of the published ones are only upper bounds, and one is disputed. On the old cases, which are no test of the changes, it grew the metal in 19 of the 24 that did (RPBE in 4, and rev-vdW-DF2 in 2 if every adsorbate crowds every other), and wrongly in 3 of the 11 that didn't. It was off by 78 K (16%; +58 K) in 18 lowest reported temperatures of growth, against 47 K for guessing, and by 267 K (50%; +255 K) in 8 of decomposition, or 126 K (24%; +37 K) with graphite, against 86 K. Temperatures outside 50 to 650 °C count as those ends, and without graphite 9 of the 15 precursors didn't decompose below 650 °C. Most of the processes that grew the metal burn the ligands of Ru, Rh or Ir, and none confirms the model's growth from a chloride, or of a silicide or an aluminide.", "Against the tabulated enthalpies of 26 whole reactions of 12 precursors (halides, carbonyls and RuO₄), for each molecule of precursor, the mean absolute error was 1.57 eV (47% of the mean size) in rev-vdW-DF2, 1.59 (47%) in r²SCAN+rVV10, 1.94 (57%) in optB88-vdW and 1.76 (52%) in RPBE. Every one was too far uphill in every method, so the methods' spread doesn't show this error. VASP repeated three of them in all but RPBE, and was a further 0.05 to 0.36 eV uphill (2% to 13% of the error). In rev-vdW-DF2, 93 differences between them of over 0.3 eV (5.1 on average) were 15% off, and 95% had the right sign. So rev-vdW-DF2 missed our pass mark (0.5 eV and 15%). For 3 that burn two precursors' ligands, the mean absolute error was 5.53 eV (8.9% of the mean size) in rev-vdW-DF2, 4.46 (7.1%) in r²SCAN+rVV10, 5.67 (9.1%) in optB88-vdW and 4.88 (7.8%) in RPBE. So rev-vdW-DF2 missed our pass mark (the same).", "Against 15 barriers of small molecules on Ru, Rh, Ir and NiAl, derived from measurements (three are those of functionals that match molecular beams, one of them RPBE), the mean absolute error was 0.41 eV (46% of the mean size) in rev-vdW-DF2, 0.50 (55%) in r²SCAN+rVV10, 0.35 (39%) in optB88-vdW and 0.16 (18%) in RPBE. On average rev-vdW-DF2 put the 7 from the gas 0.56 eV (77%) too low, the 5 splittings on the surface 0.29 eV (31%) too low and the 3 recombinations 0.28 eV (22%) too high. In rev-vdW-DF2, 29 differences between them of over 0.2 eV (0.87 on average) were 58% off, and 86% had the right sign. So rev-vdW-DF2 missed our pass mark (0.2 eV and 25%, with differences under 50% off and 85% right in sign). RPBE met it. Trends between faces are barely tested. No measured case had a halogen, a precursor or a large ligand, or was on Mo or a silicide.", "Against 9 binding energies of H, O and small molecules on Ru, Rh and Ir, derived from measurements, the mean absolute error was 0.33 eV (29% of the mean size) in rev-vdW-DF2, 0.49 (43%) in r²SCAN+rVV10, 0.33 (29%) in optB88-vdW and 0.29 (25%) in RPBE. In rev-vdW-DF2, all of them were too strong. RPBE's error is mostly that of NH₃ and two alkanes, which it binds too weakly or not at all. In rev-vdW-DF2, 7 differences between them of over 0.2 eV (0.61 on average) were 25% off, and 100% had the right sign. So rev-vdW-DF2 missed our pass mark (0.2 eV and 25%, with differences under 50% off and 85% right in sign). Trends between faces are barely tested. No measured case had a halogen, a precursor or a large ligand, or was on Mo or a compound."], "this_network": {"fragments": 60, "steps": {"with a saddle": 89, "with an estimated top": 1}, "layers": 11}, "how_steps_are_given": "Each functional's list is the reaction energy and the barrier (electronic, in eV), and log10 of the rate constant per second at 200, 300 and 400 °C. All are for the bare face, and count from reactants that lie apart, so crowding changes them. A rate is the constant times each reactant's coverage, and a landing's is for one site at its dose's pressure. The bonds and the prefactor are rev-vdW-DF2's, and the prefactor goes with the electronic barrier at 300 °C. The lists of fastest steps rank only scissions, chosen transfers and desorption, and not additions or most other reverse steps, which may be faster.", "cycle": {"simulation": "rev-vdW-DF2's at 400 °C", "outcome": "unlimited growth, with solid C favoured", "its last cycle's balance for each Rh atom, to two figures, without traces but with side reactions, which an endless supply of gas can make huge": "Rh(CH2CHCH2)3(g) → Rh(s) + 4.5 C2H2(g) + 3 H2(g)", "route": "One closed route along that cycle's net flows, for one unit of Rh. Others run beside it, so its net reaction needn't be the balance. On balance this route takes up no CH3CH(CH3)OH.", "net": {"reaction": "Rh(CH2CHCH2)3(g) → Rh(s) + 9/2 C2H2(g) + 3 H2(g)", "electronic energy, and free energy at 200, 300 and 400 °C with each gas at 1 bar, in eV": {"rev-vdW-DF2": [9.83, 4.28, 3.32, 2.35], "r²SCAN+rVV10": [10.6, 5.05, 4.09, 3.12], "optB88-vdW": [9.57, 4.02, 3.06, 2.09], "RPBE": [8.92, 3.36, 2.4, 1.43]}, "agreement": "The functionals agree on the sign at 300 °C, where they differ by up to 1.69 eV, or 53% of its mean size.", "by_other_methods": {"about": "Enthalpy at 298 K, partly from measurement. The gases and the solid's free atoms are in each method, in Gaussians, with rev-vdW-DF2's vibrations. The atoms condense by their elements' measured enthalpies of sublimation (CRC Handbook, 2000), and a compound forms from its elements in rev-vdW-DF2. It has no spin–orbit coupling, whose lowering of a heavy atom would put deposition further downhill. No rate or simulation uses it. Against the tabulated enthalpies of 12 reductions of gaseous halides and oxides by H₂, the mean absolute error was 0.46 eV (20% of the mean size) in ωB97M-V, 0.55 (23%) in ωB97M(2) and 0.35 (15%) in CCSD(T). So ωB97M-V missed our pass mark (0.5 eV and 15%). On the 26 reactions by which the slabs' methods were checked, the mean absolute error was 0.72 eV (21% of the mean size) in ωB97M-V, 0.85 (25%) in ωB97M(2) and 0.32 (9.4%) in CCSD(T). On the 3 that burn ligands, the mean absolute error was 1.68 eV (2.7% of the mean size) in ωB97M-V, 1.68 (2.7%) in ωB97M(2) and 0.32 (2.1%) in CCSD(T) (on the 1 that gave a value). No scored case had Rh or Ir.", "enthalpy_at_25_°C_eV": {"CCSD(T)": 8.2, "ωB97M-V": 8.04, "ωB97M(2)": 8.66}}}, "doses": [{"dose": "Rh(CH2CHCH2)3", "sum": "Rh(CH2CHCH2)3(g) → Rh(s) + 9/2 C2H2(g) + 3 H2(g)", "steps": [{"step": "Rh(CH2CHCH2)3(g) → Rh(CH2CHCH2)3*", "rev-vdW-DF2": [-2.86, 0.0, 3.7, 3.7, 3.7], "r²SCAN+rVV10": [-3.39, 0.0, 3.7, 3.7, 3.7], "optB88-vdW": [-2.84, 0.0, 3.7, 3.7, 3.7], "RPBE": [-0.22, 0.0, 0.7, 0.2, -0.1]}, {"step": "Rh(CH2CHCH2)3* → Rh(CH2CHCH2)2(CH2CHCH)* + H*", "rev-vdW-DF2": [-0.78, 0.2, 11.9, 12.2, 12.3], "r²SCAN+rVV10": [-0.87, 0.2, 11.9, 12.1, 12.3], "optB88-vdW": [-0.7, 0.23, 11.5, 11.8, 12.0], "RPBE": [-0.73, 0.22, 11.7, 12.0, 12.2], "bonds_at_the_saddle": "C–H 1.56 Å", "log10_prefactor": 13.9}, {"step": "Rh(CH2CHCH2)2(CH2CHCH)* → Rh(CH2CHCH2)2* + CH2CHCH*", "rev-vdW-DF2": [-0.1, 0.16, 11.5, 11.8, 12.0], "r²SCAN+rVV10": [-0.18, 0.15, 11.6, 11.9, 12.1], "optB88-vdW": [-0.08, 0.17, 11.4, 11.7, 11.9], "RPBE": [-0.31, 0.14, 11.8, 12.0, 12.2], "bonds_at_the_saddle": "Rh–C 2.67 Å", "log10_prefactor": 13.2}, {"step": "Rh(CH2CHCH2)2* → Rh(CH2CHCH2)(CH2CHCH)* + H*", "rev-vdW-DF2": [-0.5, 0.34, 9.9, 10.4, 10.7], "r²SCAN+rVV10": [-0.62, 0.27, 10.7, 11.0, 11.3], "optB88-vdW": [-0.41, 0.45, 8.8, 9.4, 9.9], "RPBE": [-0.34, 0.49, 8.4, 9.1, 9.6], "bonds_at_the_saddle": "C–H 1.39 Å", "log10_prefactor": 13.4}, {"step": "Rh(CH2CHCH2)(CH2CHCH)* → Rh(CH2CHCH2)* + CH2CHCH*", "rev-vdW-DF2": [0.38, 0.4, 9.1, 9.8, 10.4], "r²SCAN+rVV10": [0.45, 0.46, 8.5, 9.4, 10.0], "optB88-vdW": [0.4, 0.43, 8.8, 9.6, 10.2], "RPBE": [0.1, 0.2, 11.3, 11.6, 11.9], "bonds_at_the_saddle": "Rh–C 3.12 Å", "log10_prefactor": 13.4}, {"step": "Rh(CH2CHCH2)* → Rh* + CH2CHCH2*", "rev-vdW-DF2": [0.16, 0.38, 8.5, 9.1, 9.5], "r²SCAN+rVV10": [0.1, 0.34, 9.0, 9.5, 9.8], "optB88-vdW": [0.17, 0.41, 8.1, 8.8, 9.2], "RPBE": [0.56, 0.82, 3.8, 5.2, 6.2], "bonds_at_the_saddle": "Rh–C 2.18 Å", "log10_prefactor": 12.4}, {"step": "CH2CHCH2* → CH2CHCH* + H*", "rev-vdW-DF2": [0.06, 0.53, 8.2, 9.0, 9.5], "r²SCAN+rVV10": [0.0, 0.5, 8.6, 9.3, 9.8], "optB88-vdW": [0.17, 0.66, 6.9, 7.9, 8.6], "RPBE": [0.19, 0.68, 6.7, 7.7, 8.4], "bonds_at_the_saddle": "C–H 1.60 Å", "log10_prefactor": 13.7}, {"step": "CH2CHCH* → CH2CHC* + H*", "times": "3", "rev-vdW-DF2": [-0.22, 0.32, 10.7, 11.1, 11.4], "r²SCAN+rVV10": [-0.28, 0.3, 10.9, 11.3, 11.5], "optB88-vdW": [-0.15, 0.4, 9.9, 10.4, 10.8], "RPBE": [-0.17, 0.38, 10.1, 10.6, 11.0], "bonds_at_the_saddle": "C–H 1.57 Å", "log10_prefactor": 13.9}, {"step": "CH2CHC* → CHCHC* + H*", "times": "3", "rev-vdW-DF2": [0.02, 0.55, 8.4, 9.2, 9.8], "r²SCAN+rVV10": [-0.09, 0.49, 9.1, 9.8, 10.3], "optB88-vdW": [0.13, 0.66, 7.2, 8.2, 9.0], "RPBE": [0.15, 0.68, 7.0, 8.1, 8.9], "bonds_at_the_saddle": "C–H 1.58 Å", "log10_prefactor": 14.1}, {"step": "CHCHC* → CCHC* + H*", "times": "3", "rev-vdW-DF2": [0.23, 0.75, 6.4, 7.6, 8.4], "r²SCAN+rVV10": [0.19, 0.75, 6.4, 7.6, 8.4], "optB88-vdW": [0.32, 0.84, 5.5, 6.8, 7.8], "RPBE": [0.29, 0.81, 5.8, 7.1, 8.0], "bonds_at_the_saddle": "C–H 1.63 Å", "log10_prefactor": 14.2}, {"step": "CCHC* → CHC* + C*", "times": "3", "rev-vdW-DF2": [-0.02, 1.13, 2.1, 4.2, 5.6], "r²SCAN+rVV10": [-0.18, 1.13, 2.2, 4.2, 5.6], "optB88-vdW": [0.04, 1.13, 2.2, 4.2, 5.6], "RPBE": [0.07, 1.18, 1.6, 3.7, 5.2], "bonds_at_the_saddle": "C–C 2.15 Å", "log10_prefactor": 14.1}, {"step": "C* + H* → CH*", "times": "3/2", "rev-vdW-DF2": [-0.28, 0.74, 5.5, 6.9, 7.8], "r²SCAN+rVV10": [-0.17, 0.82, 4.7, 6.2, 7.3], "optB88-vdW": [-0.35, 0.74, 5.5, 6.9, 7.9], "RPBE": [-0.37, 0.73, 5.6, 7.0, 8.0], "bonds_at_the_saddle": "C–H 1.61 Å", "log10_prefactor": 13.4}, {"step": "CH* + C* → CHC*", "times": "3/2", "rev-vdW-DF2": [0.45, 1.33, -1.1, 1.3, 3.1], "r²SCAN+rVV10": [0.57, 1.42, -2.1, 0.5, 2.4], "optB88-vdW": [0.45, 1.31, -1.0, 1.5, 3.2], "RPBE": [0.42, 1.3, -0.8, 1.6, 3.3], "bonds_at_the_saddle": "C–C 2.29 Å", "log10_prefactor": 13.0}, {"step": "CHC* + H* → C2H2*", "times": "9/2", "rev-vdW-DF2": [-0.27, 0.7, 6.0, 7.3, 8.3], "r²SCAN+rVV10": [-0.17, 0.75, 5.4, 6.8, 7.8], "optB88-vdW": [-0.4, 0.7, 6.0, 7.3, 8.3], "RPBE": [-0.39, 0.7, 6.0, 7.3, 8.2], "bonds_at_the_saddle": "C–H 1.61 Å", "log10_prefactor": 13.5}, {"step": "C2H2* → C2H2(g)", "times": "9/2", "rev-vdW-DF2": [2.86, 2.86, -13.0, -7.8, -4.2], "r²SCAN+rVV10": [3.15, 3.15, -16.1, -10.4, -6.4], "optB88-vdW": [2.71, 2.71, -11.5, -6.6, -3.1], "RPBE": [2.1, 2.1, -5.0, -1.2, 1.5], "log10_prefactor": 17.3}, {"step": "2 H* → H2*, with no saddle by assumption", "times": "3", "note": "Many starts of H2* fell apart as they relaxed on the learned potential PET-MAD, so the simulation lets it split and rejoin with no saddle, beside any path that has one. DFT didn't test that.", "reaction_energy_eV": {"rev-vdW-DF2": 0.57, "r²SCAN+rVV10": 0.62, "optB88-vdW": 0.53, "RPBE": 0.53}}, {"step": "H2* → H2(g)", "times": "3", "rev-vdW-DF2": [0.47, 0.47, 9.4, 10.2, 10.7], "r²SCAN+rVV10": [0.65, 0.65, 7.4, 8.6, 9.3], "optB88-vdW": [0.39, 0.39, 10.3, 10.9, 11.3], "RPBE": [0.22, 0.22, 12.0, 12.3, 12.6], "log10_prefactor": 14.3}, {"step": "Rh* → Rh(s)", "reaction_energy_eV": {"rev-vdW-DF2": -1.55, "r²SCAN+rVV10": -1.62, "optB88-vdW": -1.47, "RPBE": -1.36}}]}]}, "competing_reactions": {"fastest_steps_of_each_reactant_and_ligand": {"Rh(CH2CHCH2)3*": [{"step": "Rh(CH2CHCH2)3* → Rh(CH2CHCH2)2* + CH2CHCH2*", "rev-vdW-DF2": [-0.93, 0.0, 13.0, 13.1, 13.1], "r²SCAN+rVV10": [-1.04, 0.0, 13.0, 13.1, 13.1], "optB88-vdW": [-0.96, 0.02, 13.0, 13.1, 13.1], "RPBE": [-1.23, 0.0, 13.0, 13.1, 13.1], "bonds_at_the_saddle": "Rh–C 2.63 Å", "log10_prefactor": 13.1}, {"step": "Rh(CH2CHCH2)3* → Rh(CH2CHCH2)2(CH2CHCH)* + H*", "values": "as above"}, {"step": "Rh(CH2CHCH2)3* + H* → Rh(CH2CHCH2)2* + CH3CHCH2*", "note": "Its top isn't a converged saddle, but is held where a learned potential's was.", "rev-vdW-DF2": [-0.54, 0.28, 11.2, 11.8, 12.2], "r²SCAN+rVV10": [-0.57, 0.31, 10.8, 11.5, 12.0], "optB88-vdW": [-0.65, 0.24, 11.6, 12.2, 12.6], "RPBE": [-1.05, 0.05, 13.0, 13.1, 13.1], "log10_prefactor": 14.3}, {"step": "Rh(CH2CHCH2)3* → Rh(CH2CHCH2)3(g)", "rev-vdW-DF2": [2.86, 2.86, -12.1, -6.6, -2.8], "r²SCAN+rVV10": [3.39, 3.39, -17.6, -11.2, -6.8], "optB88-vdW": [2.84, 2.84, -11.9, -6.5, -2.7], "RPBE": [0.22, 0.22, 13.0, 13.1, 13.1], "log10_prefactor": 18.5}], "CH3CH(CH3)OH*": [{"step": "CH3CH(CH3)OH* → CH3CH(CH3)OH(g)", "rev-vdW-DF2": [0.83, 0.83, 8.3, 9.7, 10.6], "r²SCAN+rVV10": [1.03, 1.03, 6.1, 7.9, 9.1], "optB88-vdW": [0.9, 0.9, 7.6, 9.1, 10.1], "RPBE": [-0.06, 0.0, 13.0, 13.1, 13.1], "log10_prefactor": 17.0}, {"step": "CH3CH(CH3)OH* → CH3CH(CH3)O* + H*", "rev-vdW-DF2": [-0.29, 0.79, 6.6, 7.7, 8.5], "r²SCAN+rVV10": [-0.42, 0.83, 6.2, 7.4, 8.2], "optB88-vdW": [-0.26, 0.84, 6.2, 7.3, 8.1], "RPBE": [0.01, 0.97, 4.8, 6.2, 7.2], "bonds_at_the_saddle": "O–H 1.54 Å", "log10_prefactor": 14.7}, {"step": "CH3CH(CH3)OH* → CH3CH(CH2)OH* + H*", "rev-vdW-DF2": [0.0, 0.68, 6.4, 7.4, 8.1], "r²SCAN+rVV10": [-0.11, 0.63, 6.9, 7.8, 8.5], "optB88-vdW": [0.08, 0.78, 5.2, 6.4, 7.3], "RPBE": [0.27, 0.92, 3.8, 5.2, 6.3], "bonds_at_the_saddle": "C–H 1.49 Å", "log10_prefactor": 13.3}], "CH2CHCH2*": [{"step": "CH2CHCH2* → CH2CHCH* + H*", "values": "as above"}]}, "the_precursor_alone": {"about": "One dose and purge of the precursor on the clean face at 400 °C, in rev-vdW-DF2's simulation.", "gases_given_off_less_taken_up_per_nm2": {"H2(g)": 9.4, "C2H2(g)": 1.9, "Rh(CH2CHCH2)3(g)": -1.7}, "left_on_each_nm2": {"CCHC*": 3.6, "C2*": 0.53, "C*": 0.11}, "one_of_its_routes": "Rh(CH2CHCH2)3(g) → Rh(s) + 3 CCHC* + 6 H2(g)", "steps": [{"step": "Rh(CH2CHCH2)3(g) → Rh(CH2CHCH2)3*", "values": "as above"}, {"step": "Rh(CH2CHCH2)3* → Rh(CH2CHCH2)2* + CH2CHCH2*", "values": "as above"}, {"step": "Rh(CH2CHCH2)2* → Rh(CH2CHCH2)(CH2CHCH)* + H*", "values": "as above"}, {"step": "Rh(CH2CHCH2)(CH2CHCH)* → Rh(CH2CHCH2)* + CH2CHCH*", "values": "as above"}, {"step": "Rh(CH2CHCH2)* → Rh* + CH2CHCH2*", "values": "as above"}, {"step": "CH2CHCH2* → CH2CHCH* + H*", "times": "2", "values": "as above"}, {"step": "CH2CHCH* → CH2CHC* + H*", "times": "3", "values": "as above"}, {"step": "CH2CHC* → CHCHC* + H*", "times": "3", "values": "as above"}, {"step": "CHCHC* → CCHC* + H*", "times": "3", "values": "as above"}, {"step": "2 H* → H2*, with no saddle by assumption", "times": "6", "values": "as above"}, {"step": "H2* → H2(g)", "times": "6", "values": "as above"}, {"step": "Rh* → Rh(s)", "values": "as above"}]}, "by_thermodynamics": {"about": "Each reactant's most favourable overall reaction by itself or with the film, whatever its rate, among the calculated solids and this network's gases, by rev-vdW-DF2's free energy at 300 °C.", "Rh(CH2CHCH2)3": {"reaction": "Rh(CH2CHCH2)3(g) → Rh(s) + 21/4 C(s) + 15/4 CH4(g)", "electronic energy, and free energy at 200, 300 and 400 °C with each gas at 1 bar, in eV": {"rev-vdW-DF2": [-5.27, -6.95, -7.27, -7.58], "r²SCAN+rVV10": [-5.4, -7.09, -7.41, -7.71], "optB88-vdW": [-5.31, -6.99, -7.31, -7.62], "RPBE": [-4.77, -6.46, -6.78, -7.08]}, "agreement": "The functionals agree on the sign at 300 °C, where they differ by up to 0.63 eV, or 9% of its mean size."}, "CH3CH(CH3)OH": {"reaction": "CH3CH(CH3)OH(g) → 1/2 C(s) + 1/2 CO2(g) + 2 CH4(g)", "electronic energy, and free energy at 200, 300 and 400 °C with each gas at 1 bar, in eV": {"rev-vdW-DF2": [-0.65, -1.7, -1.89, -2.07], "r²SCAN+rVV10": [-0.63, -1.68, -1.87, -2.05], "optB88-vdW": [-0.7, -1.75, -1.94, -2.12], "RPBE": [-0.94, -1.99, -2.18, -2.36]}, "agreement": "The functionals agree on the sign at 300 °C, where they differ by up to 0.31 eV, or 16% of its mean size."}}, "decomposition_in_the_gas": {"method": "Single points in Gaussian bases in our DFT code, on PBE0-D3(BJ) structures, for the single steps that a search with the learned potential OrbMol-v2 found likeliest. Saddles have transition-state theory's rates, and bonds that break without one a ceiling, from rejoining at every collision. The rates are for 10 Pa of the vapour in 100 Pa of N2, and are forward ones alone, so less is lost where the products rejoin. Surfaces, chains and routes of several steps aren't counted, and can be far faster. Against 5 measured rates of silanes' and aluminium alkyls' eliminations at high pressure, the rates were off by a mean factor of 18.1 in ωB97M-V, 19.8 in PBE0-D3(BJ) and 86.0 in r²SCAN-D4. As free-energy barriers, in ωB97M-V, 8 differences between them of over 0.2 eV (0.68 on average) were 29% off, and 100% had the right sign. So ωB97M-V missed our pass mark (tenfold, with differences under 50% off and 85% right in sign). No transition metal's rate was checked, nor the slowing at low pressure. These rates aren't in the simulation.", "Rh(CH2CHCH2)3": {"fastest_at_400_°C": "Rh(CH2CHCH2)3 → Rh(CH2CHCH2)2 + CH2CHCH2", "doubts": ["Some of these results are doubtful; see the notes after them."], "log10 of a ceiling on the calculated channels' forward rate per second at 200, 300 and 400 °C": {"ωB97M-V": [-1.8, 1.6, 3.9], "PBE0-D3(BJ)": [-2.3, 1.6, 4.2], "r²SCAN-D4": [-3.0, 1.0, 3.7], "ωB97M(2)": [-7.4, -2.7, 0.6], "CCSD(T)": [-5.3, -1.0, 2.1]}, "notes_on_the_results": {"doubts": ["The total lacks Rh(CH2CHCH2)3 → RhH(CH2CHCH2)2 + CH2CCH2, which has no rate but may be faster.", "ωB97M-V's energy of Rh(CH2CHCH2)3 → Rh(CH2CHCH2)2 + CH2CHCH2 is 34 kJ/mol below CCSD(T)'s 261 (both electronic), so the main value is unsure.", "The energy of Rh(CH2CHCH2)3 → Rh(CH2CHCH2)2 + CH2CHCH2 by ωB97M(2) lies 51 kJ/mol outside the other functionals' 221 to 227 (all electronic). Either side may be wrong."]}}, "CH3CH(CH3)OH": {"fastest_at_400_°C": "CH3CH(CH3)OH → CH3CHCH2 + H2O", "log10 of the calculated channels' forward rate per second at 200, 300 and 400 °C": {"ωB97M-V": [-16.1, -10.9, -7.3], "PBE0-D3(BJ)": [-15.7, -10.5, -6.9], "r²SCAN-D4": [-14.0, -9.2, -5.6], "ωB97M(2)": [-16.6, -11.3, -7.6], "CCSD(T)": [-16.9, -11.6, -7.8]}}}}, "simulated_growth": {"about": "Simulated every 25 °C. Growth is the metal's atoms a nm² in the last cycle, and counts from 0.15. It's unlimited, as in chemical vapour deposition, if it's over 30 or if a dose of the precursor by itself still deposits over a quarter as much after 200 to 1,900 s of it, on the shared steps, which lack any traps or routes that this cycle's add. That deposit may then still be changing, by tenfold or more. What one reactant deposits otherwise is named at about that share, and etching is a net loss of the metal. Such rates assume an endless supply of gas. Self-limited growth needn't be saturated, since the cycle may clear the residues that stop a reactant by itself. A window is where growth is self-limited, the metal's share of the deposit is within 9 at.% of the film's, the precursor doesn't go on depositing with its residues, and no foreign solid is named. One is named only if it's favoured at the end of every dose (in unlimited growth, of the precursor's), among the elements and the incomplete set of compounds, nearly all binary, that were calculated. The face also has to hold over one atom a nm² of each of its foreign elements, even if only in whole ligands, so a solid may be favoured within a window too. Of several, the one that gains most for each of its atoms is named, though another may be more stable. All four functionals put every checked deposition from a halide, a carbonyl or RuO4 too far uphill, by about half of its enthalpy's mean size, so a lack of growth, or etching, may be false even where they agree.", "doubt": "As the precursor lands, a ligand already lets go of much of its hold on the metal, so its binding includes that, and its first barriers aren't those of the whole molecule. Whether a search finds such a form is partly chance, and can make similar precursors' binding differ by over 2 eV. The precursor's carbon has no sink in the model's main runs, so any that stays shuts the face, and limits the growth by assumption. A lack of deposition by the precursor alone, or a window's upper end, is therefore no sign that it's stable. In the other limit, if its carbon can also become graphite with no barrier, which may be too easy, the precursor alone first goes on depositing at 175 °C in rev-vdW-DF2. Only bare C atoms and chains become graphite, so any other fragments can jam the face, and delay that by over 100 K.", "rev-vdW-DF2": {"outcomes": {"50 to 375 °C": "no growth of Rh, with solid C favoured", "400 to 650 °C": "unlimited growth, with solid C favoured"}, "°C": [100, 150, 200, 250, 300, 350, 400], "Rh in a cycle": [0, 0, 0, 0, 0, 0.034, 0.29], "Rh from the precursor alone, with no sink for its carbon": [0, 0, 0, 0, 0.0053, 0.045, 0.34], "Rh from the precursor alone, if its residues can form solids, and its carbon graphite, with no barrier": [0, 0, 1.4, 2.3, 20, 260, 140000], "C left in broken ligands by its first dose": [12, 12, 12, 12, 12, 12, 12], "at_375_°C_where_the_cycles_give_no_growth": {"left_on_each_nm2": {"CCHC*": 3.6, "C2*": 0.45, "C*": 0.091}, "most_limiting_step": "C2H2* → C2H2(g), in the dose and purge of Rh(CH2CHCH2)3. Its barrier on the bare face is 2.86 eV. Made ten times faster both ways, it raises the growth a few cycles later from 0.1 to 4.2, the most of 12 tried that pile up no residue. Over the last 20 of 200 more cycles the mean growth is 4.2 with that haste, and 0.1 without."}}, "r²SCAN+rVV10": {"outcomes": {"50 to 400 °C": "no growth of Rh, with solid C favoured", "425 to 650 °C": "unlimited growth, with solid C favoured"}, "°C": [100, 150, 200, 250, 300, 350, 400], "Rh in a cycle": [0, 0, 0, 0, 0, 0.0086, 0.054], "Rh from the precursor alone, with no sink for its carbon": [0, 0, 0, 0, 0, 0.01, 0.074], "Rh from the precursor alone, if its residues can form solids, and its carbon graphite, with no barrier": [0, 0, 1.4, 1.6, 7.0, 75, 140000], "C left in broken ligands by its first dose": [12, 12, 12, 12, 12, 12, 12], "at_400_°C_where_the_cycles_give_no_growth": {"left_on_each_nm2": {"CCHC*": 3.5, "C2*": 0.61, "C*": 0.12}, "most_limiting_step": "C2H2* → C2H2(g), in the dose and purge of Rh(CH2CHCH2)3. Its barrier on the bare face is 3.15 eV. Made ten times faster both ways, it raises the growth a few cycles later from 0.054 to 3.1, the most of 13 tried that pile up no residue. Over the last 20 of 200 more cycles the mean growth is 3.1 with that haste, and 0.054 without."}}, "optB88-vdW": {"outcomes": {"50 to 275 °C": "no growth of Rh, with solid C favoured", "300 to 650 °C": "unlimited growth, with solid C favoured"}, "°C": [100, 150, 200, 250, 300, 350, 400], "Rh in a cycle": [0, 0, 0, 0.028, 0.39, 2.6, 5.5], "Rh from the precursor alone, with no sink for its carbon": [0, 0, 0, 0.029, 0.4, 2.7, 5.5], "Rh from the precursor alone, if its residues can form solids, and its carbon graphite, with no barrier": [0, 0.0058, 1.4, 3.6, 43, 470, 140000], "C left in broken ligands by its first dose": [12, 12, 12, 12, 12, 12, 12], "at_275_°C_where_the_cycles_give_no_growth": {"left_on_each_nm2": {"CCHC*": 3.9, "C2*": 0.082}, "most_limiting_step": "C2H2* → C2H2(g), in the dose and purge of Rh(CH2CHCH2)3. Its barrier on the bare face is 2.71 eV. Made ten times faster both ways, it raises the growth a few cycles later from 0.11 to 2.2, the most of 10 tried that pile up no residue. Over the last 20 of 200 more cycles the mean growth is 2.2 with that haste, and 0.11 without."}}, "RPBE": {"outcomes": {"50 to 650 °C": "no growth of Rh, with solid C favoured"}, "°C": [100, 150, 200, 250, 300, 350, 400], "Rh in a cycle": [0, 0, 0, 0, 0.008, 0.028, 0.047], "Rh from the precursor alone, with no sink for its carbon": [0, 0, 0, 0, 0, 0.011, 0.046], "Rh from the precursor alone, if its residues can form solids, and its carbon graphite, with no barrier": [0, 1.1, 20, 34, 22, 16, 11], "C left in broken ligands by its first dose": [9.2, 7.8, 5.4, 4.3, 4.0, 3.9, 3.8], "at_400_°C_where_the_cycles_give_no_growth": {"left_on_each_nm2": {"C*": 3.4, "C2*": 0.98}, "most_limiting_step": "C2H2* → C2H2(g), in the dose and purge of Rh(CH2CHCH2)3. Its barrier on the bare face is 2.10 eV. Made ten times faster both ways, it raises the growth a few cycles later from 0.047 to 0.25, the most of 12 tried that pile up no residue. Over the last 20 of 200 more cycles the mean growth is 0.25 with that haste, and 0.047 without."}}, "rev-vdW-DF2, if every adsorbate crowds every other": {"50 to 425 °C": "no growth of Rh, with solid C favoured", "450 to 650 °C": "unlimited growth, with solid C favoured"}}, "one_simulated_cycle": {"about": "Cycle 3 of rev-vdW-DF2's simulation at 400 °C, on each nm². Only the largest amounts are given.", "doses": [{"dose": "Rh(CH2CHCH2)3", "gases_given_off_less_taken_up": {"C2H2(g)": 1.3, "H2(g)": 0.8, "Rh(CH2CHCH2)3(g)": -0.29}, "left_after_its_purge": {"CCHC*": 3.6, "C2*": 0.53, "C*": 0.11}}, {"dose": "CH3CH(CH3)OH", "gases_given_off_less_taken_up": {"H2(g)": 0.068, "C2H2(g)": 0.016, "CH3CH(CH3)OH(g)": -0.0065}, "left_after_its_purge": {"CCHC*": 3.4, "C2*": 0.72, "C*": 0.15}}]}, "simulated_window_up_to_400_°C": {"rev-vdW-DF2": "none", "r²SCAN+rVV10": "none", "optB88-vdW": "none", "RPBE": "none", "agreement": "No functional has one.", "rev-vdW-DF2, if every adsorbate crowds every other": "none"}}